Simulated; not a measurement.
{"formula": "TbNiSb", "space_group": "F-43m", "property": "Seebeck coefficient against doping and temperature", "of": {"carriers": "holes"}, "method": {"name": "Boltzmann equation at a constant relaxation time, on HSE06's bands without spin–orbit coupling, as our own script fitted them to its levels and r²SCAN's", "program": "Our DFT code and BoltzTraP2 26.3.1", "known_error": "In our tests on 16 doped crystals with gaps under 1 eV in r²SCAN, it missed 66 measured coefficients by 20 μV/K in the median, and nine in ten by under 70. Those tests were with spin–orbit coupling."}, "notes": ["BoltzTraP2 interpolated the bands from 184 k-points that symmetry leaves distinct, and misses further points near the edges by about 2 meV.", "In an intermetallic compound of a transition metal, HSE06 can make the gap far too wide.", "The undoped values hang on the gap, and the coefficient above all on the assumption that electrons and holes have the same relaxation time. At 300 K they hold only for a perfect crystal, since a real one's defects can outnumber so few carriers.", "Each mass is that of one parabolic band with as many holes and the same conductivity or Seebeck coefficient. Those are of the holes alone, and count the undoped crystal's own among them.", "While one sign of carrier conducts, the coefficient depends on how the relaxation time changes with energy, and not on its length. The second set of values has scattering in proportion to the density of states, which in doped crystals missed measurements by more, nearly always falling short, and sometimes had the wrong sign.", "The highest power factor is sought among the dopings of 10¹⁷ to 10²¹ per cm³ that give the coefficient the carriers' own sign, and leave the Fermi level within 0.5 eV of the gap.", "Doping only moves the Fermi level in the static crystal's bands, which is crude at 10²¹ per cm³. Phonon drag and polarons are left out, and whether the crystal can be so doped or so heated isn't calculated.", "The remaining notes are on the crystal's structure and ground state.", "Tb is calculated as trivalent, with its 4f electrons held in the core, so their moment and levels are left out. Its PAW file is pslibrary's, regenerated with an added f projector that was set by agreement with VASP.", "The ground state's values with spin–orbit coupling are our DFT code's without it, plus the changes that VASP finds in r²SCAN, since our DFT code can't add it with our PAW files that hold 4f electrons in the core."], "caution": "Some of these results are doubtful; see the notes after them.", "values": {"net_doping_per_cm3": [1e+18, 1e+19, 1e+20, 1e+21], "seebeck_coefficient_microvolt_per_K": {"300 K": [446, 253, 92, 24], "600 K": [277, 333, 158, 48], "900 K": [73, 208, 203, 72]}, "seebeck_coefficient_with_scattering_by_density_of_states_microvolt_per_K": {"300 K": [396, 206, 59, 4], "600 K": [384, 286, 111, 11], "900 K": [233, 260, 150, 20]}, "conductivity_over_relaxation_time_1e18_per_ohm_m_s": {"300 K": [0.11, 1.1, 9.8, 68], "600 K": [0.2, 0.99, 9.2, 67], "900 K": [1.2, 1.6, 8.7, 65]}, "undoped_seebeck_coefficient_microvolt_per_K": {"300 K": 237, "600 K": 100, "900 K": 53}, "undoped_seebeck_coefficient_with_scattering_by_density_of_states_microvolt_per_K": {"300 K": 676, "600 K": 342, "900 K": 226}, "undoped_conductivity_over_relaxation_time_1e18_per_ohm_m_s": {"300 K": 0.00067, "600 K": 0.16, "900 K": 1.2}, "undoped_carriers_of_each_sign_per_cm3": {"300 K": 4000000000000000.0, "600 K": 1e+18, "900 K": 8.3e+18}, "fermi_level_below_the_valence_band_top_eV": {"300 K": [-0.07, -0.01, 0.1, 0.42], "600 K": [-0.17, -0.07, 0.08, 0.41], "900 K": [-0.17, -0.13, 0.04, 0.4]}, "conductivity_mass_in_electron_masses": {"300 K": [0.26, 0.27, 0.29, 0.41], "600 K": [0.29, 0.29, 0.31, 0.42], "900 K": [0.31, 0.31, 0.33, 0.44]}, "seebeck_mass_in_electron_masses": {"300 K": [0.69, 0.69, 0.7, 0.79], "600 K": [0.7, 0.7, 0.71, 0.81], "900 K": [0.72, 0.72, 0.73, 0.82]}, "highest_power_factor_over_relaxation_time_1e10_W_per_m_K2_s": {"300 K": 8.9, "600 K": 23, "900 K": 41}, "doping_at_that_power_factor_per_cm3": {"300 K": 5e+19, "600 K": 1e+20, "900 K": 3e+20}, "seebeck_coefficient_at_that_power_factor_microvolt_per_K": {"300 K": 137, "600 K": 140, "900 K": 139}, "gap_of_these_bands_eV": 0.47}, "structure": {"cell": {"a": 6.333}, "sites": [["Tb", "4a", 0, 0, 0], ["Ni", "4c", 0.25, 0.25, 0.25], ["Sb", "4b", 0.5, 0.5, 0.5]], "relaxed_in": "r²SCAN", "starting_structure": "a measured one from the Crystallography Open Database"}, "ground_state": {"method": "r²SCAN", "program": "our DFT code", "energy_above_hull_meV_per_atom": 0, "magnetic_order_without_4f_moments": "none"}, "notes_on_the_results": {"notes": ["The bands are r²SCAN's, corrected by a fit to HSE06's own levels at 58 k-points. Near the edges the fit misses a point that is left out of it by about 1 meV, on average.", "The bands have a gap of 0.47 eV, against a gap of 0.43 eV in r²SCAN. The 4f electrons of Tb are held in the core. That leaves out their moments, which would scatter the carriers, and their levels, which may lie in the gap and trap them.", "Within 0.3 eV of their top, the valence bands have maxima at Γ (one valley, shared by 3 bands).", "These bands leave out spin–orbit coupling, which our DFT code can't give with the PAW files that we made to hold 4f in the core. It would change the coefficient wherever it splits or moves a band's edge, and may well split the holes', which several bands share. In VASP's r²SCAN, the bands have a gap of 0.42 eV with it, and a gap of 0.44 eV without.", "The undoped crystal's own electrons and holes change the coefficient by 10 μV/K or more up to 10¹⁸ per cm³ at 600 K and up to 10¹⁹ at 900 K, and the second set's often at heavier doping and lower temperature too. Those values hang on the gap, and on giving electrons and holes the same relaxation time.", "The remaining notes are on the crystal's structure and ground state.", "Learned potentials relaxed some other structures of this formula and put them higher, and DFT didn't calculate them, so one may still be lower.", "Without spin–orbit coupling, a narrow gap in r²SCAN of a compound of Sb, Te, Hg or Tl can be too wide as well as too narrow."]}, "run_times": {"this_property": ["Our DFT code, r²SCAN single point with band energies, 5 runs (3 atoms, 7×7×7 k-mesh): from 5 s (bands at 20 k-points) to 8 s (bands at 101 k-points) on 4 vCPUs (AMD EPYC), summing to 31 s.", "Gaussian-process model of a hybrid's correction to the bands, 3 runs: 1 to 2 s each on 4 vCPUs (AMD EPYC), summing to 4 s.", "Our DFT code, HSE06 single point with band energies, 2 runs (3 atoms, 5×5×5 k-mesh, light settings): 53 s (bands at 20 k-points) and 76 s (bands at 28 k-points) on 16 vCPUs (AMD EPYC).", "BoltzTraP2, band interpolation and Boltzmann transport (3 atoms, 6 bands, 184 irreducible k-points): 16 s on 4 vCPUs (AMD EPYC).", "BoltzTraP2, band interpolation and search for valleys (3 atoms, 6 bands, 184 irreducible k-points): 19 s on 4 vCPUs (AMD EPYC).", "Together these used 39 vCPU-minutes."]}}